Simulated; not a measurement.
{"formula": "Eu2PdAuIn4", "space_group": "Amm2", "property": "magnetic ground state among collinear orders", "method": {"name": "r²SCAN", "program": "dft", "known_error": "On compounds whose moments are Eu's in our tests, it told rightly whether a magnet has a net moment or is an antiferromagnet in 40 of 65, gave a net moment to 25 of the 51 antiferromagnets, and gave moments to all 6 that have no magnetic order. Its competing phases and elements may have used any of our builds. Put on one zero, their energies agreed within 0.13 meV per atom in nine of ten, but about one magnetic run in fifty ended in another state."}, "notes": ["The moments are spins alone, and a site's is that within a sphere whose radius is about 0.4 of its atom's shortest bond.", "A label such as Eu1 counts that element's sites, in the structure's order.", "The values with spin–orbit coupling rest on a further run, with no atom moved and the spins started along c. All the others leave it out.", "The polarisation is averaged over about 0.1 eV.", "Eu's filled 4f levels lie too high, and can add states of one spin at the Fermi level, so the polarisation may be far too large.", "r²SCAN puts Eu's filled 4f levels too high, which narrows the gap of a compound of divalent Eu or closes it, and its volume can be 5% too small.", "r²SCAN can choose the wrong magnetic order in a metal."], "caution": "Some of these results are doubtful; see the notes after them.", "values": {"magnetic_order": "ferromagnetic", "kind_of_order_is_decided_in_this_method": true, "net_moment_μB_per_formula_unit": 14.35, "magnetisation_T": 0.87, "site_moments_μB": {"Eu1": 6.83, "Eu2": 6.84, "Pd": -0.03}, "spin_polarisation_at_fermi_level_percent": 38, "with_spin_orbit": {"sizes_of_spin_moments_μB": {"Eu": 6.79}, "net_spin_moment_μB_per_formula_unit": 14.19}, "without_it_on_the_same_k_points": {"sizes_of_spin_moments_μB": {"Eu": 6.84}, "net_spin_moment_μB_per_formula_unit": 14.33}, "list_of_orders": [{"order": "parallel spins", "energy_meV_per_magnetic_atom": 0}, {"order": "spins opposed in half of the Eu1–Eu2 pairs at 4.14 Å, none of the Eu1–Eu1 pairs at 4.59 Å and all of the Eu2–Eu2 pairs at 4.59 Å", "energy_meV_per_magnetic_atom": 6.1}, {"order": "spins opposed in half of the Eu1–Eu2 pairs at 4.14 Å, none of the Eu1–Eu1 pairs at 4.59 Å and none of the Eu2–Eu2 pairs at 4.59 Å", "energy_meV_per_magnetic_atom": 7.1}, {"order": "spins opposed in all of the Eu1–Eu2 pairs at 4.14 Å, all of the Eu1–Eu1 pairs at 4.59 Å and all of the Eu2–Eu2 pairs at 4.59 Å", "energy_meV_per_magnetic_atom": 10.3}]}, "structure": {"cell": {"a": 7.71, "b": 4.595, "c": 10.894}, "sites": [["Eu", "2a", 0, 0, 0], ["Eu", "2b", 0.5, 0, 0.1396], ["Pd", "2a", 0, 0, 0.2817], ["Au", "2b", 0.5, 0, 0.853], ["In", "4c", 0.1938, 0, 0.7097], ["In", "4c", 0.2982, 0, 0.4263]], "relaxed_in": "r²SCAN", "starting_structure": "a calculated one from the Open Quantum Materials Database"}, "ground_state": {"method": "r²SCAN", "program": "dft", "energy_above_hull_meV_per_atom": 3}, "notes_on_the_results": {"notes": ["By their coarse meshes of k-points, the list's energies can be several meV off.", "This is the lowest state found from 12 collinear starts. The list's distances and energies, per Eu, are from rougher runs with fewer k-points, on the structure relaxed from parallel spins. With the full k-points, and relaxed only where that promised a gain, the best other state of short period (spins opposed in half of the Eu1–Eu2 pairs at 4.14 Å, none of Eu1–Eu1 at 4.59 Å and none of Eu2–Eu2 at 4.59 Å) lies 9.6 meV per Eu higher. An order that turns over less often, as with two layers up and two down, or unevenly, as with one spin in four, lies closer to parallel spins, at +8.8 meV per Eu with the full k-points, but isn't counted as the best other state. The list leaves out further states, from +7.4 up.", "Spin–orbit coupling takes the ground state's density of states at the Fermi level from 0.62 to 0.84 per eV per atom. So large a change may come from a sharp peak, and is then unreliable."]}}